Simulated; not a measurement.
{"formula": "Ca2PdGa", "space_group": "R3m", "property": "Bader charges", "method": {"name": "r²SCAN+rVV10, with Bader's analysis of the density", "program": "our DFT code", "known_error": "In our tests on over 100 crystals, our DFT code's and VASP's mean charges of an element differed by 0.01 e in the median, and by about 0.3 e at most, in perchlorates, where our DFT code's match a calculation with all the electrons."}, "notes": ["Sites are numbered by element in the order of the structure's list, and are given only where an element's atoms differ by 0.05 e or more.", "A Bader charge is not an oxidation state: in a salt it's usually smaller, and in an alloy it also counts how the atoms share the space.", "Our own script averages the atoms' charges, and gives any maximum of the density on a bond between two like atoms of a non-metal or metalloid to those atoms.", "Electrons between the atoms, as in an electride, count as an atom's unless the density has a maximum there."], "values": {"mean_charges_e": {"Ca": 1.14, "Pd": -1.63, "Ga": -0.66}, "charges_of_unlike_sites_e": {"Ca1": 1.1, "Ca2": 1.18}, "mean_basin_volumes_Å3": {"Ca": 24.1, "Pd": 36.0, "Ga": 30.5}}, "structure": {"cell": {"a": 4.337, "c": 21.114}, "sites": [["Ca", "3a", 0, 0, 0], ["Ca", "3a", 0, 0, 0.174], ["Pd", "3a", 0, 0, 0.4195], ["Ga", "3a", 0, 0, 0.7541]], "relaxed_in": "r²SCAN+rVV10", "starting_structure": "a calculated one from the Alexandria database"}, "ground_state": {"method": "r²SCAN+rVV10", "program": "our DFT code", "energy_above_hull_meV_per_atom": 103, "magnetic_order": "none"}, "run_times": {"this_property": ["Our DFT code, r²SCAN+rVV10 single point with Bader charges (4 atoms, 2,048 k-points): 64 s on 4 vCPUs (Intel Xeon)."]}}